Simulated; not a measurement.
{"material": "amorphous SiO₂/largely crystalline HfO₂ with an oxide layer of 75% Zr and 25% Nd", "family": "dipole layers between amorphous silica and largely crystalline hafnia", "design": {"dopant": "Zr", "codopant": "Nd", "share": 25}, "added_cations_1e14_per_cm2": {"Nd": 1.81, "Zr": 5.44}, "method": "Learned potentials made this structure. NEP89 quenched the two films, and PET-MAD relaxed them, and then, with every mass set to 25 u, melted the middle of the stack at 5000 K, held it at 3200 K for 4.5 ps, cooled it to 1400 K in 9 ps and then to 100 K, and relaxed it. r²SCAN in our DFT code at 500 eV (PAW, Γ point, dipole correction) then relaxed it for up to 12 steps, towards 0.12 eV/Å. Atoms tagged 0 stayed where the potentials put them, and those tagged 2 moved as one body. The undoped stacks' and crystalline oxides' values were calculated beforehand in our DFT code, with the same PAW files. A threshold shift is the vacuum step of a blank, which is the same stack with a layer of HfO₂, less this stack's. The learned potential is poor for open 4f shells, so it melted La in place of Nd, and only the DFT relaxation tells the two apart. There Nd is trivalent, with its 4f electrons held in the core, so their levels are left out of the gap.", "check_against_measurements": "This method missed its check: for six elements, differences between mean shifts were 0.32 V off, where 0.25 was allowed and predicting no change gives 0.44. That supports a large change's direction, and not its size. The other quantities are unchecked. No measured shift was compared for Nd. No measured shift was compared for Zr.", "limits": "There is no silicon channel, gate metal or fixed charge, and the layer was put at the interface by hand. The potentials have no explicit long-range electrostatics. PET-MAD's energies favour large dipoles more than r²SCAN's do, so it probably exaggerates differences between layers. The slab's free faces can set its gap. The melt's height is fixed by an assumed volume for each oxide, which the added thickness mostly repeats.", "note": "This is one small glass. Its step scatters from glass to glass by 0.6 to 1.2 V, depending on the layer, so only the mean of many is a prediction. A state's shares are as our DFT code divides it among the atoms, and another division would give other shares.", "caution": "Some of these results are doubtful; see the notes after them.", "zero_of_the_shifts": "The blank only adds HfO₂ to HfO₂, which should shift nothing, yet its vacuum step lies 0.26 ± 0.05 V from that of the stack with no layer, for an unknown cause. So the zero of these shifts is unsure by about that much, and those from the blank were mostly more negative than the measured ones. This layer's mean shift is negative from the blank and positive from the stack with no layer, so the calculation doesn't show which way it moves a threshold.", "threshold_shift_of_all_cells_V": {"mean": -0.208, "standard_error": 0.073, "cells": 128, "mean_from_the_stack_with_no_layer": 0.056}, "r2SCAN": {"vacuum_step_hafnia_less_silica_eV": -2.047, "slab_gap_eV": 3.463, "highest_filled_state_shares": {"Si": 0.02, "O": 0.95, "Hf": 0.0, "Zr": 0.01, "Nd": 0.01}, "lowest_empty_state_shares": {"Si": 0.0, "O": 0.41, "Hf": 0.57, "Zr": 0.01, "Nd": 0.0}, "threshold_shift_V": -0.355, "largest_force_left_eV_per_angstrom": 0.107, "dopants": {"Nd": {"effective_coordination_number": 4.23, "oxygen_bond_angstrom": 2.295, "share_of_its_oxygens_on_Si": 0.88, "share_of_its_oxygens_on_Hf": 0.0}, "Zr": {"effective_coordination_number": 4.69, "oxygen_bond_angstrom": 2.052, "share_of_its_oxygens_on_Si": 0.52, "share_of_its_oxygens_on_Hf": 0.48}}, "Si_O_Si_bridges": 35, "oxygens_on_one_Si": 25, "O_O_bonds": 0}, "structure_from_the_learned_potentials": {"cell_angstrom": [10.5, 10.5, 29.0], "elements": "Si O O O O O Si Si Si O O Si O O O O Si O Si O O Si Si O O O Si O O Si O O Si Si O Si O Si O O Si Si Si O O O O O Si O O O O O O O O O Si O O O Si O Si O Si O O O Si O Hf Hf Hf O O O O O O O O O O O O Hf Hf Hf O O Hf Hf Hf O Hf Hf O Hf Hf O O O O O Hf O O O Hf Hf O Hf O O O Hf O Hf O O O O O O O O Hf O O O O O O Hf Hf Hf O Hf O O O O O Zr O O Zr O Nd O O O Nd Zr O O O O Zr Zr O O O Zr O", "tags": "11100010111010010101100000010100011110001100100101010010101101101001010122221122211221111112112221212121112211112111221221111222221221212221112211111111111111111111111", "positions_angstrom": [[7.883, 4.724, 11.004], [8.885, 5.173, 9.757], [3.702, 7.636, 9.761], [1.648, 9.165, 5.464], [3.771, 7.743, 5.086], [7.476, 1.032, 5.727], [4.634, 2.181, 16.085], [8.667, 5.42, 8.14], [9.55, 7.973, 14.668], [4.165, 0.144, 12.542], [6.576, 4.063, 10.296], [5.131, 8.196, 5.873], [3.228, 5.261, 13.689], [7.151, 5.95, 8.02], [3.136, 3.356, 7.03], [5.61, 10.34, 10.316], [9.757, 3.975, 6.118], [7.844, 4.444, 15.171], [4.71, 3.02, 7.002], [4.01, 4.55, 10.368], [1.821, 4.491, 9.028], [0.182, 9.459, 6.08], [2.316, 7.725, 5.783], [6.136, 0.165, 7.75], [9.752, 8.157, 5.743], [8.655, 4.036, 7.307], [6.038, 0.501, 6.19], [1.383, 8.535, 10.558], [9.465, 2.635, 5.313], [2.392, 4.63, 10.548], [4.958, 1.707, 6.064], [1.26, 6.576, 5.363], [10.224, 6.617, 5.928], [2.588, 7.583, 10.988], [7.741, 3.201, 17.617], [5.115, 3.431, 10.048], [2.842, 6.596, 16.086], [5.891, 5.716, 7.032], [1.317, 1.88, 8.331], [0.708, 3.971, 6.835], [6.588, 10.004, 9.123], [8.339, 4.464, 16.733], [0.189, 0.71, 8.49], [9.818, 6.382, 7.499], [6.613, 1.173, 12.413], [0.458, 9.828, 7.656], [9.933, 0.17, 5.364], [4.728, 2.197, 10.996], [9.016, 1.282, 6.081], [2.705, 2.488, 13.602], [6.062, 6.858, 5.858], [10.32, 0.565, 10.036], [9.345, 1.273, 7.701], [4.539, 5.926, 7.923], [1.969, 6.083, 11.048], [2.402, 7.455, 7.393], [0.075, 7.017, 15.462], [9.585, 5.311, 5.19], [2.874, 3.872, 14.424], [0.983, 0.149, 12.667], [4.741, 8.423, 7.444], [7.891, 9.232, 9.383], [9.829, 0.642, 14.976], [5.104, 2.772, 8.546], [5.255, 0.814, 11.611], [5.697, 9.625, 5.367], [1.774, 3.389, 7.9], [1.688, 3.485, 11.371], [5.662, 4.224, 6.432], [7.87, 5.87, 17.453], [3.788, 7.325, 8.2], [8.502, 3.557, 12.001], [4.451, 4.526, 23.474], [7.951, 9.778, 23.492], [6.2, 1.861, 22.377], [7.951, 0.746, 22.1], [4.136, 9.456, 17.993], [7.874, 0.816, 18.814], [6.202, 8.484, 23.861], [4.452, 3.273, 21.889], [7.954, 8.527, 21.907], [2.24, 9.921, 19.996], [9.157, 1.358, 16.313], [6.198, 5.673, 23.906], [6.197, 0.427, 23.913], [1.529, 0.898, 17.673], [6.749, 9.775, 16.517], [1.171, 5.837, 16.613], [4.654, 6.139, 19.346], [8.028, 6.267, 19.488], [6.239, 6.981, 20.306], [4.451, 0.745, 22.092], [0.767, 2.656, 16.721], [0.882, 0.936, 19.603], [4.45, 9.78, 23.489], [0.95, 0.747, 22.093], [0.95, 4.527, 23.479], [8.072, 2.816, 19.689], [4.453, 8.525, 21.905], [7.258, 1.113, 16.963], [7.949, 4.525, 23.477], [0.209, 2.733, 18.697], [2.7, 0.43, 23.91], [3.622, 0.967, 15.753], [9.054, 1.412, 13.771], [9.038, 4.588, 19.739], [2.702, 7.116, 22.386], [9.697, 3.234, 23.852], [6.151, 1.968, 15.379], [9.588, 1.719, 20.426], [4.539, 2.993, 19.59], [0.956, 8.163, 19.559], [9.704, 8.486, 23.862], [7.988, 9.592, 19.896], [5.26, 6.937, 17.689], [5.557, 7.043, 14.73], [7.951, 6.001, 22.094], [9.7, 1.864, 22.381], [0.914, 6.112, 18.72], [9.702, 7.117, 22.387], [2.702, 5.674, 23.907], [9.951, 4.334, 16.73], [7.827, 8.194, 18.48], [9.591, 7.28, 20.27], [2.649, 2.088, 20.176], [2.702, 3.234, 23.844], [0.946, 3.274, 21.895], [9.702, 0.429, 23.914], [2.701, 1.863, 22.375], [7.95, 3.274, 21.892], [7.578, 6.02, 11.95], [9.7, 5.674, 23.907], [0.952, 5.998, 22.093], [6.06, 9.85, 20.151], [0.951, 8.524, 21.905], [4.154, 9.344, 19.946], [0.95, 9.78, 23.488], [6.201, 7.116, 22.385], [6.199, 3.232, 23.846], [6.76, 7.815, 16.719], [3.274, 4.663, 19.767], [2.768, 9.139, 14.911], [4.452, 5.999, 22.088], [2.701, 8.486, 23.859], [3.264, 7.853, 12.426], [6.97, 5.869, 13.86], [6.205, 2.136, 20.31], [9.679, 9.547, 15.138], [3.553, 7.161, 14.298], [2.0, 4.006, 17.647], [9.862, 8.921, 11.089], [5.014, 2.147, 17.702], [10.137, 9.779, 19.629], [1.452, 4.1, 15.248], [0.116, 2.109, 11.872], [2.598, 0.45, 13.74], [4.042, 3.584, 15.571], [6.101, 4.184, 13.323], [9.604, 7.915, 13.083], [0.864, 1.164, 15.166], [7.262, 2.629, 13.556], [1.245, 4.289, 19.509], [8.047, 7.397, 15.13], [3.083, 7.457, 20.082], [1.309, 8.513, 17.681], [2.604, 9.798, 16.834], [5.874, 4.537, 19.369]]}, "structure_after_r2SCAN": {"cell_angstrom": [10.5, 10.5, 29.0], "elements": "Si O O O O O Si Si Si O O Si O O O O Si O Si O O Si Si O O O Si O O Si O O Si Si O Si O Si O O Si Si Si O O O O O Si O O O O O O O O O Si O O O Si O Si O Si O O O Si O Hf Hf Hf O O O O O O O O O O O O Hf Hf Hf O O Hf Hf Hf O Hf Hf O Hf Hf O O O O O Hf O O O Hf Hf O Hf O O O Hf O Hf O O O O O O O O Hf O O O O O O Hf Hf Hf O Hf O O O O O Zr O O Zr O Nd O O O Nd Zr O O O O Zr Zr O O O Zr O", "tags": "11100010111010010101100000010100011110001100100101010010101101101001010122221122211221111112112221212121112211112111221221111222221221212221112211111111111111111111111", "positions_angstrom": [[7.917, 4.571, 10.961], [8.894, 5.105, 9.742], [3.771, 7.595, 9.766], [1.648, 9.165, 5.464], [3.771, 7.743, 5.086], [7.476, 1.032, 5.727], [4.638, 1.905, 15.951], [8.667, 5.42, 8.14], [9.565, 7.705, 14.482], [4.112, -0.058, 12.388], [6.587, 3.963, 10.273], [5.131, 8.196, 5.873], [3.242, 5.009, 13.587], [7.151, 5.95, 8.02], [3.136, 3.356, 7.03], [5.659, 10.189, 10.261], [9.757, 3.975, 6.118], [7.83, 4.144, 15.036], [4.71, 3.02, 7.002], [3.999, 4.433, 10.45], [1.838, 4.463, 9.047], [0.182, 9.459, 6.08], [2.316, 7.725, 5.783], [6.136, 0.165, 7.75], [9.752, 8.157, 5.743], [8.655, 4.036, 7.307], [6.038, 0.501, 6.19], [1.499, 8.556, 10.521], [9.465, 2.635, 5.313], [2.379, 4.592, 10.576], [4.958, 1.707, 6.064], [1.26, 6.576, 5.363], [10.224, 6.617, 5.928], [2.643, 7.544, 10.959], [7.732, 2.925, 17.478], [5.114, 3.345, 10.068], [2.82, 6.342, 16.014], [5.891, 5.716, 7.032], [1.317, 1.88, 8.331], [0.708, 3.971, 6.835], [6.672, 9.964, 9.075], [8.336, 4.176, 16.593], [0.189, 0.71, 8.49], [9.818, 6.382, 7.499], [6.597, 0.914, 12.411], [0.458, 9.828, 7.656], [9.933, 0.17, 5.364], [4.787, 2.058, 10.97], [9.016, 1.282, 6.081], [2.66, 2.205, 13.46], [6.062, 6.858, 5.858], [10.328, 0.602, 10.045], [9.345, 1.273, 7.701], [4.539, 5.926, 7.923], [1.98, 6.07, 11.015], [2.402, 7.455, 7.393], [0.074, 6.757, 15.314], [9.585, 5.311, 5.19], [2.866, 3.595, 14.273], [0.882, -0.053, 12.576], [4.741, 8.423, 7.444], [8.021, 9.27, 9.341], [9.854, 0.369, 14.834], [5.104, 2.772, 8.546], [5.258, 0.637, 11.542], [5.697, 9.625, 5.367], [1.774, 3.389, 7.9], [1.603, 3.52, 11.424], [5.662, 4.224, 6.432], [7.894, 5.597, 17.287], [3.788, 7.325, 8.2], [8.548, 3.354, 11.901], [4.471, 4.273, 23.328], [7.971, 9.526, 23.346], [6.22, 1.609, 22.232], [7.971, 0.494, 21.954], [4.149, 9.166, 17.837], [7.892, 0.544, 18.671], [6.222, 8.232, 23.716], [4.472, 3.02, 21.743], [7.974, 8.275, 21.761], [2.279, 9.675, 19.866], [9.183, 1.073, 16.182], [6.218, 5.421, 23.761], [6.217, 0.175, 23.768], [1.571, 0.663, 17.57], [6.78, 9.501, 16.354], [1.144, 5.552, 16.464], [4.664, 5.87, 19.201], [8.027, 6.009, 19.32], [6.247, 6.72, 20.165], [4.471, 0.493, 21.946], [0.767, 2.374, 16.587], [0.902, 0.671, 19.481], [4.47, 9.528, 23.343], [0.97, 0.494, 21.947], [0.97, 4.275, 23.334], [8.093, 2.545, 19.54], [4.473, 8.273, 21.76], [7.289, 0.826, 16.82], [7.969, 4.273, 23.332], [0.207, 2.468, 18.559], [2.721, 0.178, 23.764], [3.646, 0.68, 15.598], [9.121, 1.238, 13.662], [9.03, 4.328, 19.574], [2.722, 6.863, 22.241], [9.717, 2.981, 23.707], [6.162, 1.703, 15.273], [9.605, 1.462, 20.288], [4.553, 2.733, 19.454], [0.965, 7.889, 19.416], [9.724, 8.234, 23.717], [8.007, 9.316, 19.741], [5.304, 6.667, 17.57], [5.527, 6.792, 14.7], [7.971, 5.749, 21.948], [9.72, 1.612, 22.236], [0.906, 5.853, 18.566], [9.722, 6.864, 22.242], [2.722, 5.422, 23.761], [9.942, 4.037, 16.574], [7.846, 7.922, 18.324], [9.595, 7.017, 20.124], [2.668, 1.835, 20.051], [2.722, 2.982, 23.699], [0.966, 3.021, 21.75], [9.722, 0.177, 23.768], [2.721, 1.61, 22.23], [7.97, 3.022, 21.746], [7.584, 5.828, 11.948], [9.72, 5.422, 23.762], [0.972, 5.746, 21.947], [6.083, 9.584, 20.012], [0.971, 8.272, 21.76], [4.177, 9.076, 19.786], [0.971, 9.528, 23.342], [6.221, 6.864, 22.24], [6.22, 2.98, 23.701], [6.772, 7.549, 16.545], [3.282, 4.398, 19.621], [2.724, 8.879, 14.811], [4.472, 5.746, 21.943], [2.721, 8.234, 23.714], [3.337, 7.734, 12.404], [6.909, 5.602, 13.783], [6.222, 1.879, 20.168], [9.635, 9.285, 14.973], [3.535, 6.911, 14.23], [1.987, 3.744, 17.503], [9.992, 8.96, 11.085], [4.984, 1.888, 17.569], [10.159, 9.524, 19.509], [1.448, 3.817, 15.104], [0.136, 2.035, 11.869], [2.565, 0.159, 13.606], [4.038, 3.296, 15.415], [6.085, 3.903, 13.186], [9.709, 7.702, 12.907], [0.898, 0.84, 15.078], [7.282, 2.403, 13.476], [1.255, 4.026, 19.36], [8.058, 7.133, 14.936], [3.09, 7.189, 19.948], [1.283, 8.304, 17.565], [2.598, 9.56, 16.716], [5.879, 4.277, 19.215]]}, "notes_on_the_results": {"known_limit": "Where our DFT code holds a lanthanide's 4f shell in the core, it uses pslibrary's PAW files with an added f projector. That projector was set by agreement with VASP, so a repeat in VASP isn't wholly independent. "}, "run_times": ["melt and quench of 2 cells with the learned potential PET-MAD, 64 runs (167 atoms): 2,151 to 5,577 s each on 4 vCPUs (AMD EPYC, Intel Xeon).", "r²SCAN relaxation in our DFT code, 128 runs (167 atoms): 138 to 775 s each on 16 vCPUs (AMD EPYC, Intel Xeon).", "HSE06 single point in our DFT code, 4 runs (167 atoms): 468 to 963 s each on 16 vCPUs (AMD EPYC, Intel Xeon)."]}